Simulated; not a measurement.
{"title": "On fluorinated monoclinic HfO₂(-111), with 18.3 F per nm², one Hf atom takes 2 tfac in exchange for the surface's halide", "sort": "ligand exchange", "process": "A model of a step in thermal atomic layer etching. Materials and reagents are varied systematically, so this pair needn't be a known or workable etch.", "surface": "fluorinated monoclinic HfO₂(-111), with 18.3 F per nm². The reacting atom is one of the top Hf atoms, chosen for its bonds to F. As prepared it has 5 F and 3 O as neighbours, of which 1 F is terminal. But the starting surface here is a rebuilt form that a search found, 1.19 eV below the prepared one in r²SCAN+rVV10, in which the Hf atom has already come out onto the surface, 6.3 Å from its site, and has 6 F as neighbours. An O and an F have also traded sites 8 Å from that atom, which gives 0.2 eV of that gain.", "notation": "Each energy is that of its equation's right side less the left, so it's negative where energy is released. What isn't in square brackets is a gas. tfac is trifluoroacetylacetonate.", "series": [{"series": "On fluorides and fluorinated surfaces, a metal atom takes 2 tfac in exchange for the surface's halide", "what_changes": "the surface", "here": "fluorinated monoclinic HfO₂(-111), with 18.3 F per nm²"}, {"series": "On fluorinated monoclinic HfO₂(-111), with 18.3 F per nm², one Hf atom takes 2 of an anionic ligand in exchange for the surface's halide", "what_changes": "the ligand", "here": "tfac"}, {"series": "On fluorinated monoclinic HfO₂(-111), with 18.3 F per nm², one Hf atom takes one tfac after another", "what_changes": "their number", "here": 2}], "method": {"slab": "The slab was cut from the bulk crystal, with 3 trilayers, of which the lowest is held. Some of the top layer's O were each exchanged for two F, at places that were sought with the learned potential PET-MAD and ranked in r²SCAN+rVV10. That layer is an oxyfluoride, with about a quarter of the F below the surface. Its back has the same ending, which is held too. For this record DFT relaxed all but the 48 held atoms of the slab's 132 (Hf₃₆O₄₈F₄₈), in a periodic cell of 11.87 by 12.09 Å at 114° (1.31 nm²) that is 30 Å high.", "dft": "Plane-wave PAW DFT in our DFT code, with a cutoff of 570 eV (around which the plane waves fade out), the Γ point alone, Gaussian smearing of 0.02 eV and a dipole correction. Each gas is one molecule in a box, at the same cutoff. Structures were converged on r²SCAN+rVV10's own forces, to 0.03 eV/Å unless a doubt says otherwise, by our optimiser, in which a learned potential only chooses the next point. Each energy is then a single point with a search for lower electronic states, magnetic ones included. The values in HSE06-D3(BJ), rev-vdW-DF2, RPBE and ωB97M-V are such single points on r²SCAN+rVV10's structures, and not those methods' own minima or saddles. RPBE has no dispersion term, so can put a state that dispersion binds, as it does a large adsorbed molecule, far too high.", "search": "Each changed surface was searched with the potential PET-MAD-S 1.6, learned from r²SCAN without spin, with D3(BJ) added, in 672 to 816 relaxations from random starts, short hot dynamics, ligands placed anew and hops of anions. Only forms in which every ligand is whole and bonded to the reacting atom, and no other metal atom has moved by over 1.6 Å, were counted. Those counts include a deeper search, from new starts and with more moves of anions, for the starting surface, the surface with 1 tfac on its Hf atom and 1 F fewer, the surface with 2 tfac on its Hf atom and 2 F fewer and the surface without its Hf atom and 4 F. The prepared surface stays the start unless DFT puts another form over 0.1 eV lower. A further search began from a form of the state before that DFT had relaxed. More starts were then made from these states' forms and their relatives' (with other ligands, or more or fewer, on this slab or a like one), and most were first relaxed and ranked with a second learned potential. Such a start led DFT to the given form of [the starting surface] and [the surface without its Hf atom and 4 F]. This record's counts and times leave out that ranking, and the starts that weren't kept. Molecules' shapes and spins were searched with the learned potential OrbMol-v2. DFT relaxed the lowest one or few of each, and its own lowest is given. A lower form may exist."}, "known_errors": ["This sort missed our check against the temperatures at which chlorosilanes and TiCl₄ begin to etch fluoride powders, which tests only an order. Over 17 cases, the energy of an atom's whole removal from one flat face in r²SCAN+rVV10 put 28 of 38 like pairs (74%) in the measured order, where the mark was 75% and chance gives 50%. Those cases rest on seven slabs, and no other ligand or sort of surface was tested.", "A search with twice the effort and another seed led DFT to a form of one of the changed surfaces over 0.1 eV lower in 11 of 46 repeated cases (by up to 1.33 eV). Those repeats were made without any deeper search. On halides, slabs with 1.5 to 2.1 times the atoms changed 12 cases' energies by 0.076 eV on average (2.1% of their mean size), and by at most 0.22. VASP, on the same structures and where it found the same total moments, changed 26 cases' energies by 0.035 eV on average (1.3% of their mean size), and by at most 0.18. A finer k-mesh changed 24 cases' energies by 0.007 eV on average (0.2% of their mean size), and by at most 0.08.", "With two or more ligands on the atom, one search alone can miss a far lower form. ", "Molecules and crystals passed our check of the changes between like cases, against measured or tabulated enthalpies, which include the vibrations that these energies lack. r²SCAN+rVV10's mean errors, with their shares of the enthalpies' mean size, were 0.17 eV (5%) for 19 sublimations of halides, 0.10 eV (9%) for 13 gaseous dimers and adducts, 0.31 eV (33%) for 9 gas reactions that each exchange two to four F for Cl (half of it from InF₃ alone) and 0.33 eV (35%) for 4 reactions that form gaseous acetylacetonates. In the first two groups its values mostly lie above the enthalpies. On r²SCAN+rVV10's structures the four shares were 4, 8, 50 and 52% in HSE06-D3(BJ); 11, 10, 39 and 46% in rev-vdW-DF2; 43, 42, 41 and 53% in RPBE; 4, 5, 35 and 24% in ωB97M-V.", "Energies are electronic ones, extrapolated to no smearing, with no zero-point, thermal or entropy terms and no spin–orbit coupling. They hold for this slab and coverage, and the slab's size wasn't varied for this case.", "These are differences between minima. No barrier was calculated, nor any decomposition of the ligands, and each gas is the one written molecule, though some would condense or form larger ones."], "doubts": ["Some of these results are doubtful; see the notes after them."], "values": [{"quantity": "energy to take up the last ligand from its acid", "definition": "[the surface with 1 tfac on its Hf atom and 1 F fewer] + Htfac → [the surface with 2 tfac on its Hf atom and 2 F fewer] + HF", "eV": {"r²SCAN+rVV10": -0.62, "HSE06-D3(BJ)": -0.65, "rev-vdW-DF2": -0.45, "RPBE": 0.36, "ωB97M-V": -0.74}, "agreement": "The 4 methods with dispersion agree on the sign, and span 0.29 eV, or 47% of r²SCAN+rVV10's value. RPBE, without dispersion, has the opposite sign to r²SCAN+rVV10."}, {"quantity": "energy for the atom to leave with its ligands", "definition": "[the surface with 2 tfac on its Hf atom and 2 F fewer] → [the surface without its Hf atom and 4 F] + HfF₂(tfac)₂", "eV": {"r²SCAN+rVV10": 3.76, "HSE06-D3(BJ)": 3.59, "rev-vdW-DF2": 2.84, "RPBE": 0.05, "ωB97M-V": 3.91}, "agreement": "The 4 methods with dispersion agree on the sign, and span 1.07 eV, or 28% of r²SCAN+rVV10's value. RPBE, without dispersion, has the same sign as r²SCAN+rVV10."}, {"quantity": "energy for the atom to leave as its plain halide", "definition": "[the starting surface] → [the surface without its Hf atom and 4 F] + HfF₄", "eV": {"r²SCAN+rVV10": 2.78, "HSE06-D3(BJ)": 2.59, "rev-vdW-DF2": 2.19, "RPBE": 1.03, "ωB97M-V": 2.87}, "agreement": "The 4 methods with dispersion agree on the sign, and span 0.68 eV, or 24% of r²SCAN+rVV10's value. RPBE, without dispersion, has the same sign as r²SCAN+rVV10."}, {"quantity": "energy of the whole removal from this site", "definition": "[the starting surface] + 2 Htfac → [the surface without its Hf atom and 4 F] + HfF₂(tfac)₂ + 2 HF", "eV": {"r²SCAN+rVV10": 2.23, "HSE06-D3(BJ)": 2.1, "rev-vdW-DF2": 1.88, "RPBE": 1.34, "ωB97M-V": 2.15}, "agreement": "The 4 methods with dispersion agree on the sign, and span 0.35 eV, or 16% of r²SCAN+rVV10's value. RPBE, without dispersion, has the same sign as r²SCAN+rVV10."}], "notes": ["With 1 tfac, 1 of the surface's own O has changed site. That state's energy includes this, on which the methods can differ much.", "With 2 tfac, 1 of the surface's own O has changed site. That state's energy includes this, on which the methods can differ much."], "states": {"about": "All of these are r²SCAN+rVV10's, unless a key names another method. An atom's number is its place in the cell, and a bonded neighbour is any atom within about 1.3 times the sum of the covalent radii. A slab's gap and edges are those of the whole thin slab at its k-points, surface states and underside included, so they aren't the material's own. Where a molecule has no bound empty level, its LUMO is a state of its box. The dipole is the whole cell's, and is positive where its positive end is on top. Numbers differ from state to state. Positions are those of the reacting atom, its ligands and their bonded neighbours, or of the atoms around a vacancy, with the vacuum along +z.", "each": [{"state": "the starting surface", "formula": "Hf₃₆O₄₈F₄₈", "other_starts_relaxed_by_dft_lie_higher_by_eV": [0.22, 0.35, 0.62, 0.67, 0.68, 0.76, 0.77, 0.9, 1.19], "bonded_neighbours_Å": {"Hf112": "F127 1.88, F131 1.89, F95 1.89, F125 2.19, F130 2.20, F128 2.22"}, "bonds_that_tie_it_to_the_surface_Å": {"Hf112": [2.19, 2.2, 2.22]}, "bader_charges_e": {"Hf112": 2.85}, "gap_eV": {"r²SCAN+rVV10": 5.09, "HSE06-D3(BJ)": 6.27}, "band_edges_from_the_vacuum_eV": {"r²SCAN+rVV10": {"highest_filled": -9.91, "lowest_empty": -4.83}, "HSE06-D3(BJ)": {"highest_filled": -10.78, "lowest_empty": -4.51}}, "dipole_e_Å": -0.24, "positions_Å": "F95 0.26 -3.77 18.75; Hf112 -0.50 -2.18 18.07; F125 -1.22 -0.74 16.59; F127 -1.98 -1.86 19.19; F128 0.85 -2.43 16.33; F130 -1.84 -3.41 16.84; F131 0.70 -0.86 18.68"}, {"state": "the surface with 1 tfac on its Hf atom and 1 F fewer", "formula": "Hf₃₆C₅H₄O₅₀F₅₀", "other_starts_relaxed_by_dft_lie_higher_by_eV": [0.25, 0.25, 0.26, 0.96, 1.78, 1.8, 1.81, 1.82], "bonded_neighbours_Å": {"Hf112": "F119 1.88, F101 2.06, F129 2.07, F121 2.14, O132 2.02, O141 2.06"}, "bonds_that_tie_it_to_the_surface_Å": {"Hf112": [2.06, 2.07, 2.14]}, "ligands'_bonds_to_metal_atoms_Å": ["tfac: O132–Hf112 2.02, O141–Hf112 2.06"], "rise_from_its_starting_place_Å": -0.11, "bader_charges_e": {"Hf112": 2.85, "O132": -1.22, "O141": -1.23, "sum over the ligands": -0.56}, "gap_eV": {"r²SCAN+rVV10": 3.62, "HSE06-D3(BJ)": 4.49}, "dipole_e_Å": 0.95}, {"state": "the surface with 2 tfac on its Hf atom and 2 F fewer", "formula": "Hf₃₆C₁₀H₈O₅₂F₅₂", "other_starts_relaxed_by_dft_lie_higher_by_eV": [0.04, 0.08, 0.09, 1.75, 1.84, 1.88, 2.11], "bonded_neighbours_Å": {"Hf112": "O131 2.06, O140 2.08, O145 2.08, O154 2.10, F128 2.09, F101 2.13, F120 2.13"}, "bonds_that_tie_it_to_the_surface_Å": {"Hf112": [2.09, 2.13, 2.13]}, "ligands'_bonds_to_metal_atoms_Å": ["tfac: O131–Hf112 2.06, O140–Hf112 2.08", "tfac: O145–Hf112 2.08, O154–Hf112 2.10"], "rise_from_its_starting_place_Å": -0.05, "bader_charges_e": {"Hf112": 2.84, "O131": -1.21, "O140": -1.23, "O145": -1.21, "O154": -1.23, "sum over the ligands": -1.18}, "gap_eV": {"r²SCAN+rVV10": 3.53, "HSE06-D3(BJ)": 4.39}, "band_edges_from_the_vacuum_eV": {"r²SCAN+rVV10": {"highest_filled": -7.1, "lowest_empty": -3.57}, "HSE06-D3(BJ)": {"highest_filled": -7.6, "lowest_empty": -3.22}}, "dipole_e_Å": 1.21, "positions_Å": "F101 -1.10 -0.65 16.47; Hf112 -0.52 -2.00 18.02; F120 0.81 -2.38 16.39; F128 -1.73 -3.23 16.82; O131 1.14 -2.78 18.96; C132 2.33 -2.28 19.04; C133 3.39 -3.35 19.26; F134 3.21 -3.97 20.44; F135 4.63 -2.84 19.24; F136 3.31 -4.27 18.29; C137 2.67 -0.96 18.95; C138 1.69 0.04 18.73; C139 2.08 1.47 18.70; O140 0.46 -0.25 18.57; H141 3.70 -0.67 19.02; H142 2.26 1.81 19.72; H143 1.30 2.08 18.25; H144 3.02 1.59 18.15; O145 -1.33 -3.40 19.33; C146 -2.57 -3.66 19.50; C147 -2.82 -5.12 19.89; F148 -2.51 -5.91 18.86; F149 -2.06 -5.47 20.93; F150 -4.10 -5.34 20.22; C151 -3.62 -2.80 19.34; C152 -3.40 -1.44 19.01; C153 -4.52 -0.47 18.96; O154 -2.23 -1.01 18.73; H155 -4.63 -3.13 19.53; H156 -5.19 -0.61 19.81; H157 -5.12 -0.68 18.06; H158 -4.16 0.55 18.89"}, {"state": "Htfac", "formula": "C₅H₅O₂F₃", "bonded_neighbours_Å": {"H1": "O11 1.02"}, "bader_charges_e": {"H1": 0.65, "O11": -1.19}}, {"state": "HF", "formula": "HF", "bonded_neighbours_Å": {"H1": "F2 0.92"}, "bader_charges_e": {"H1": 0.72, "F2": -0.72}}, {"state": "the surface without its Hf atom and 4 F", "formula": "Hf₃₅O₄₈F₄₄", "other_starts_relaxed_by_dft_lie_higher_by_eV": [0.29, 0.32, 0.35, 0.35, 0.69, 0.93, 1.0, 1.0, 1.02, 1.18], "bonded_neighbours_Å": {"F124": "Hf105 1.89", "F126": "Hf111 1.89", "F121": "Hf103 1.89", "Hf105": "F124 1.89, F100 2.22, O93 2.11, O110 2.14, O88 2.18, O86 2.21, O80 2.23", "F123": "Hf106 1.90", "Hf112": "F127 1.87, F116 2.10, F99 2.22, F113 2.43, O85 2.05, O110 2.12, O88 2.14", "Hf106": "F123 1.90, F119 2.18, O89 2.10, O108 2.12, O85 2.14, O91 2.23, O79 2.27"}, "gap_eV": {"r²SCAN+rVV10": 5.04, "HSE06-D3(BJ)": 6.23}, "dipole_e_Å": -0.01, "positions_Å": "Hf105 -3.50 9.35 14.50; Hf106 2.61 13.06 14.53; Hf112 -0.61 10.79 15.18; F121 -6.46 10.78 16.63; F123 2.82 12.85 16.41; F124 -3.72 9.42 16.38; F126 -7.11 7.24 16.94"}, {"state": "HfF₂(tfac)₂", "formula": "HfC₁₀H₈O₄F₈", "other_starts_relaxed_by_dft_lie_higher_by_eV": [0.08], "bonded_neighbours_Å": {"Hf1": "F2 1.91, F3 1.91, O27 2.08, O13 2.08, O18 2.18, O4 2.18"}, "bader_charges_e": {"Hf1": 2.81, "F2": -0.71, "F3": -0.71, "O4": -1.23, "O13": -1.25, "O18": -1.23, "O27": -1.25}, "homo_lumo_gap_eV": {"r²SCAN+rVV10": 3.46, "HSE06-D3(BJ)": 4.29}, "positions_Å": "Hf1 8.95 11.39 8.98; F2 7.38 10.97 7.98; F3 9.51 13.02 8.18; O4 8.81 9.48 10.04; C5 9.63 8.52 10.07; C6 9.34 7.52 11.20; F7 10.19 6.49 11.22; F8 8.10 7.03 11.09; F9 9.43 8.15 12.39; C10 10.71 8.31 9.23; C11 11.00 9.17 8.17; C12 12.11 8.87 7.22; O13 10.35 10.25 7.95; H14 11.32 7.42 9.38; H15 12.59 7.91 7.43; H16 12.85 9.67 7.28; H17 11.72 8.88 6.20; O18 10.52 11.56 10.49; C19 10.43 11.64 11.74; C20 11.75 11.38 12.47; F21 12.16 10.13 12.21; F22 12.70 12.22 12.04; F23 11.65 11.51 13.80; C24 9.29 11.93 12.49; C25 8.06 12.20 11.87; C26 6.87 12.60 12.68; O27 7.88 12.12 10.61; H28 9.36 11.98 13.56; H29 7.10 12.69 13.74; H30 6.08 11.85 12.54; H31 6.48 13.54 12.30"}, {"state": "HfF₄", "formula": "HfF₄", "bonded_neighbours_Å": {"Hf1": "F5 1.89, F2 1.89, F4 1.89, F3 1.89"}, "bader_charges_e": {"Hf1": 2.78, "F5": -0.69}}]}, "notes_on_the_results": {"doubts": ["In the surface with 2 tfac on its Hf atom and 2 F fewer the ligands come within 2.6 Å of their periodic images, so its energy is that of a crowded layer."]}, "run_times": ["r²SCAN+rVV10 relaxation in our DFT code, with the learned potential PET-MAD choosing the steps, 44 runs (127 to 158 atoms): 49 to 541 s each on 16 vCPUs (AMD EPYC, AMD EPYC 9755, Intel Xeon).", "r²SCAN+rVV10 single point in our DFT code, with a search for lower electronic states, 44 runs (127 to 158 atoms): 107 to 713 s each on 16 vCPUs (AMD EPYC, AMD EPYC 9755, Intel Xeon, Intel Xeon 6975P-C, Intel Xeon Platinum 8488C).", "search for low forms with the learned potential PET-MAD and D3(BJ), 12 runs (127 to 158 atoms): 1,210 to 8,606 s each on 16 vCPUs (AMD EPYC, Intel Xeon).", "search for low forms with the learned potential PET-MAD and D3(BJ), 2 runs (132 atoms): 2,645 to 3,143 s each on 32 vCPUs (AMD EPYC).", "rev-vdW-DF2 single point in our DFT code, with a search for lower electronic states, 5 runs (127 to 158 atoms): 71 to 145 s each on 16 vCPUs (AMD EPYC, AMD EPYC 9755, Intel Xeon 6975P-C).", "RPBE single point in our DFT code, with a search for lower electronic states, 5 runs (127 to 158 atoms): 51 to 153 s each on 16 vCPUs (AMD EPYC, AMD EPYC 9755, Intel Xeon 6975P-C).", "HSE06-D3(BJ) single point in our DFT code, with a search for lower electronic states, 4 runs (127 to 158 atoms): 23 to 40 s each on one H100.", "ωB97M-V single point in our DFT code, with a search for lower electronic states, 4 runs (127 to 158 atoms): 56 to 71 s each on one H100.", "HSE06-D3(BJ) single point in our DFT code, with a search for lower electronic states (145 atoms): 762 s on 16 vCPUs (AMD EPYC).", "ωB97M-V single point in our DFT code, with a search for lower electronic states (145 atoms): 4,558 s on 16 vCPUs (Intel Xeon).", "search for a molecule's low forms with the learned potential OrbMol-v2, 4 runs (2 to 31 atoms): 16 to 364 s each on 8 vCPUs (AMD EPYC, Intel Xeon).", "r²SCAN+rVV10 relaxation of a molecule in our DFT code, with the learned potential OrbMol-v2 choosing the steps, 5 runs (2 to 31 atoms): 12 to 116 s each on 16 vCPUs (AMD EPYC, Intel Xeon).", "r²SCAN+rVV10 single point of a molecule in our DFT code, with a search for lower electronic states, 3 runs (15 to 31 atoms): 43 to 271 s each on 16 vCPUs (AMD EPYC, Intel Xeon).", "rev-vdW-DF2 single point of a molecule in our DFT code, with a search for lower electronic states, 2 runs (15 to 31 atoms): 20 to 55 s each on 16 vCPUs (AMD EPYC).", "RPBE single point of a molecule in our DFT code, with a search for lower electronic states, 2 runs (15 to 31 atoms): 10 to 43 s each on 16 vCPUs (AMD EPYC).", "HSE06-D3(BJ) single point of a molecule in our DFT code, with a search for lower electronic states, 2 runs (5 to 15 atoms): 11 to 19 s each on one H200.", "ωB97M-V single point of a molecule in our DFT code, with a search for lower electronic states (15 atoms): 22 s on one H200.", "r²SCAN+rVV10 single point of a molecule in our DFT code, with a search for lower electronic states, 2 runs (2 to 5 atoms): 32 to 57 s each on 8 vCPUs (AMD EPYC).", "rev-vdW-DF2 single point of a molecule in our DFT code, with a search for lower electronic states, 2 runs (2 to 5 atoms): 18 to 22 s each on 8 vCPUs (AMD EPYC).", "RPBE single point of a molecule in our DFT code, with a search for lower electronic states, 2 runs (2 to 5 atoms): 9 to 11 s each on 8 vCPUs (AMD EPYC).", "HSE06-D3(BJ) single point of a molecule in our DFT code, with a search for lower electronic states (2 atoms): 19 s on 8 vCPUs (AMD EPYC).", "ωB97M-V single point of a molecule in our DFT code, with a search for lower electronic states (2 atoms): 66 s on 8 vCPUs (AMD EPYC).", "HSE06-D3(BJ) single point of a molecule in our DFT code, with a search for lower electronic states (31 atoms): 13 s on one H100.", "ωB97M-V single point of a molecule in our DFT code, with a search for lower electronic states, 2 runs (5 to 31 atoms): 17 to 32 s each on one H100."]}